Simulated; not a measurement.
{"formula": "CdSiN2", "space_group": "I-42d", "property": "phonon spectrum", "method": {"name": "harmonic phonons by finite displacements in r²SCAN", "program": "The DFT code for the forces and phonopy 4.13 for the interpolation, with our own scripts for the force constants and sums", "known_error": "In our tests of r²SCAN on insulators without moments, the highest optical frequency at Γ, without any longitudinal shift, was typically 1.3% from the measured one (91 crystals) and the entropy at 298 K 1.2% (62), with nine in ten within about 6 and 4%, but one soft polar mode was 30% too low."}, "notes": ["The force constants are from frozen waves at 10 distinct wavevectors, on a superlattice that is at least 13 Å across.", "The LO–TO splitting is from Born charges and ε∞ found by perturbation theory with r²SCAN.", "The optical frequencies at Γ are without the shift of the longitudinal modes.", "The sums over the modes are given whether or not the crystal survives to each temperature, and leave out anharmonicity and thermal expansion.", "An instability between the calculated wavevectors could be missed, as could a weak one to a uniform strain.", "The Debye temperature is that of a Debye spectrum with the same mean frequency, and can lie far from the usual one, which rests on the sound waves.", "The dispersion's lines are in the reciprocal axes of the conventional cell, and run from Γ up to the wave that doubles the primitive cell. A point with * is interpolated, which is least sure for the lowest branches, and can make a real mode imaginary. At ζ = 0 the longitudinal modes have their shift for that direction.", "Wavevectors q are in the reciprocal axes of the conventional cell.", "The remaining notes are on the crystal's structure and ground state.", "The gap in r²SCAN is typically 20 to 30% too narrow, by our tests."], "values": {"has_imaginary_modes": false, "highest_frequency_cm-1": 1004, "optical_frequencies_at_gamma_cm-1": [126, 132, 132, 164, 239, 239, 403, 403, 500, 500, 517, 519, 561, 587, 661, 683, 683, 893, 893, 900, 921], "highest_longitudinal_frequency_at_gamma_cm-1": 1004, "frequencies_at_zone_boundary_cm-1": {"q = (1/2, 1/2, 0)": [86, 86, 115, 115, 130, 130, 286, 286, 357, 357, 401, 401, 466, 466, 536, 536, 633, 633, 726, 726, 890, 890, 946, 946], "q = (1/2, 0, 1/2)": [87, 94, 113, 128, 136, 150, 229, 258, 363, 376, 409, 422, 424, 503, 528, 566, 593, 664, 688, 757, 892, 894, 951, 952], "q = (0, 0, 1)": [96, 96, 112, 112, 132, 132, 286, 286, 371, 371, 433, 433, 440, 440, 539, 539, 648, 648, 716, 716, 889, 889, 968, 968]}, "dispersion_cm-1": {"(ζ, 0, 0)": {"ζ = 0": [0, 0, 0, 126, 132, 132, 164, 239, 264, 403, 407, 500, 514, 517, 519, 561, 587, 661, 683, 752, 893, 899, 921, 986], "ζ = 1/4*": [65, 68, 111, 119, 126, 140, 198, 246, 266, 395, 407, 452, 504, 516, 536, 554, 589, 667, 676, 759, 891, 900, 928, 976], "ζ = 1/2": [84, 99, 107, 129, 147, 154, 252, 270, 303, 377, 391, 419, 474, 503, 542, 547, 599, 656, 684, 768, 888, 897, 944, 960], "ζ = 3/4*": [91, 103, 107, 119, 139, 140, 271, 304, 348, 349, 422, 433, 445, 464, 537, 545, 618, 647, 705, 751, 888, 891, 959, 960], "ζ = 1": [96, 96, 112, 112, 132, 132, 286, 286, 371, 371, 433, 433, 440, 440, 539, 539, 648, 648, 716, 716, 889, 889, 968, 968]}, "(ζ, ζ, 0)": {"ζ = 0": [0, 0, 0, 126, 132, 132, 164, 239, 264, 403, 407, 500, 514, 517, 519, 561, 587, 661, 683, 752, 893, 899, 921, 986], "ζ = 1/8*": [47, 55, 86, 121, 125, 139, 185, 247, 260, 399, 406, 480, 487, 524, 540, 557, 588, 664, 680, 752, 893, 898, 925, 982], "ζ = 1/4": [84, 84, 110, 114, 139, 142, 227, 265, 270, 392, 407, 443, 458, 519, 549, 550, 595, 663, 683, 751, 893, 895, 932, 971], "ζ = 3/8*": [85, 93, 114, 120, 132, 133, 266, 282, 312, 391, 402, 414, 442, 497, 539, 544, 613, 650, 703, 743, 891, 892, 938, 957], "ζ = 1/2": [86, 86, 115, 115, 130, 130, 286, 286, 357, 357, 401, 401, 466, 466, 536, 536, 633, 633, 726, 726, 890, 890, 946, 946]}, "(0, 0, ζ)": {"ζ = 0": [0, 0, 0, 126, 132, 132, 194, 239, 239, 403, 403, 500, 500, 519, 561, 587, 595, 661, 683, 683, 893, 893, 921, 1004], "ζ = 1/4*": [47, 47, 60, 125, 129, 129, 203, 246, 246, 404, 404, 494, 494, 511, 555, 572, 609, 661, 688, 688, 893, 893, 926, 1001], "ζ = 1/2": [82, 82, 96, 121, 125, 125, 240, 262, 262, 409, 409, 479, 479, 483, 546, 556, 625, 658, 700, 700, 891, 891, 937, 994], "ζ = 3/4*": [95, 95, 108, 116, 128, 128, 279, 279, 302, 419, 419, 434, 458, 458, 540, 544, 638, 654, 711, 711, 889, 889, 952, 982], "ζ = 1": [96, 96, 112, 112, 132, 132, 286, 286, 371, 371, 433, 433, 440, 440, 539, 539, 648, 648, 716, 716, 889, 889, 968, 968]}}, "density_of_states": {"bin_width_cm-1": 100, "percent_of_modes": [8, 17, 9, 8, 15, 11, 9, 6, 8, 8, 0]}, "mean_frequency_cm-1": 465, "mean_frequency_by_element_cm-1": {"Cd": 129, "Si": 518, "N": 607}, "debye_temperature_of_the_mean_frequency_K": 892, "widest_gap_cm-1": 119, "branch_groups": [{"branches": 6, "range_cm-1": [0, 154], "kinetic_energy_percent": {"Cd": 93}}, {"branches": 14, "range_cm-1": [164, 768], "kinetic_energy_percent": {"N": 60, "Si": 36}}, {"branches": 2, "range_cm-1": [887, 900], "kinetic_energy_percent": {"N": 79, "Si": 21}}, {"branches": 2, "range_cm-1": [921, 1004], "kinetic_energy_percent": {"N": 85, "Si": 15}}], "zero_point_energy_meV_per_atom": 86.5, "vibrational_free_energy_meV_per_atom": {"50 K": 86, "100 K": 85, "200 K": 77, "298 K": 63, "600 K": -11, "1000 K": -162}, "vibrational_entropy_J_per_K_mol_atoms": {"50 K": 1.3, "100 K": 4.4, "200 K": 10.8, "298 K": 16.5, "600 K": 30.1, "1000 K": 41.9}, "isochoric_heat_capacity_J_per_K_mol_atoms": {"50 K": 2.9, "100 K": 6.5, "200 K": 12.3, "298 K": 16.4, "600 K": 21.9, "1000 K": 23.7}, "isochoric_specific_heat_at_298_K_J_per_g_K": 0.39, "mean_on_site_force_constant_N_per_m": {"Cd": 140, "Si": 527, "N": 349}, "rms_displacement_along_one_axis_at_298_K_Å": {"Cd": 0.075, "Si": 0.054, "N": 0.065}, "rms_displacement_along_one_axis_at_0_K_Å": {"Cd": 0.036, "Si": 0.039, "N": 0.05}, "rms_displacement_by_axis_at_298_K_Å": {"Cd": {"c": 0.085, "perpendicular to c": 0.07}, "Si": {"c": 0.056, "perpendicular to c": 0.054}, "N": {"c": 0.069, "perpendicular to c": 0.063}}}, "structure": {"cell": {"a": 4.801, "c": 8.165}, "sites": [["Cd", "4a", 0, 0, 0], ["Si", "4b", 0, 0, 0.5], ["N", "8d", 0.3429, 0.25, 0.125]], "relaxed_in": "r²SCAN", "starting_structure": "a calculated one from the Alexandria database"}, "ground_state": {"method": "r²SCAN", "program": "dft", "energy_above_hull_meV_per_atom": 23, "magnetic_order": "none"}, "notes_on_the_results": {"notes": ["The zone's boundary is listed only where a wave doubles the cell. The softest mode there has 96% of its kinetic energy on Cd. Cd moves furthest.", "The remaining notes are on the crystal's structure and ground state.", "Another structure of this formula, one from the Materials Project in space group Pna2_1, lies 6 meV per atom below the crystal."]}, "run_times": {"this_property": ["r²SCAN single point, 9 runs (8 atoms, 256 k-points): 13 to 23 s each on 4 vCPUs (AMD EPYC), summing to 2.9 min.", "r²SCAN single point, 60 runs: from 7 s (16 atoms, 128 k-points) to 26 s (32 atoms, 64 k-points) on 16 vCPUs, summing to 17 min.", "r²SCAN DFPT permittivity and Born charges with their ground state (8 atoms, 144 k-points, further k-points of its own for the field's response): 18 s on 4 vCPUs (AMD EPYC).", "phonopy, phonon spectrum and thermal properties from given force constants (8 atoms): 3 s on 4 vCPUs (Intel Xeon).", "phonopy, phonon density of states from given force constants (8 atoms): 2 s on 4 vCPUs (Intel Xeon).", "phonopy, phonon dispersion from given force constants (8 atoms): 1 s on 4 vCPUs (Intel Xeon).", "Together these used 4.6 vCPU-hours."]}}